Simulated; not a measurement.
{"formula": "RbSn2Br5", "space_group": "I4/mcm", "property": "electronic permittivity and Born charges", "method": {"name": "HSE06 perturbation theory, with the ions held, on the structure from r²SCAN+rVV10", "program": "dft", "known_error": "In our tests of HSE06 on 19 crystals without moments, the electronic permittivity was typically 2% from the measured one, and at worst 35% too low."}, "notes": ["Those differ slightly, which adds to the error of any difference between the runs, and can by itself fail a check.", "The indices and the reflectance, at normal incidence, hold well below the gap and above the vibrations, and the polarisability is by Clausius and Mossotti's relation. A single permittivity is a mean over directions, and the single index and the reflectance follow from the mean electronic permittivity. The principal indices are listed lowest first, and the birefringence is their spread.", "Tensors have x along a and y in the plane of a and b, and a Born tensor is that of the atom at its site's listed position, with a row for each direction of the field. An element's sites are numbered in the structure's order.", "The structure's stability wasn't tested in HSE06.", "The values leave out spin–orbit coupling.", "The remaining notes are on the crystal's structure and ground state.", "The gap of a halide in r²SCAN+rVV10 is typically 25 to 35% too narrow, by our tests."], "caution": "Some of these results are doubtful; see the notes after them.", "values": {"electronic_permittivity": 4.52, "refractive_index": 2.13, "principal_refractive_indices": [1.941, 2.214, 2.214], "birefringence": 0.274, "reflectance_below_the_gap": 0.13, "electronic_polarisability_Å3_per_formula_unit": 32.9, "electronic_permittivity_tensor": [[4.9, 0, 0], [0, 4.9, 0], [0, 0, 3.77]], "born_charges_e": [{"site": "Rb", "mean": 1.37, "tensor": [[1.23, 0, 0], [0, 1.23, 0], [0, 0, 1.65]]}, {"site": "Sn", "mean": 3.36, "tensor": [[3.94, -0.19, 0], [-0.19, 3.94, 0], [0, 0, 2.2]]}, {"site": "Br1", "mean": -2.14, "tensor": [[-2.96, 0.33, 0], [-0.33, -2.96, 0], [0, 0, -0.5]]}, {"site": "Br2", "mean": -1.49, "tensor": [[-1.54, -0.22, -0.31], [-0.22, -1.54, -0.31], [-0.2, -0.2, -1.39]]}]}, "structure": {"cell": {"a": 8.355, "c": 14.604}, "sites": [["Rb", "4a", 0, 0, 0.25], ["Sn", "8h", 0.1777, 0.6777, 0], ["Br", "4c", 0, 0, 0], ["Br", "16l", 0.1605, 0.6605, 0.364]], "relaxed_in": "r²SCAN+rVV10", "starting_structure": "a calculated one from the Materials Project"}, "ground_state": {"method": "r²SCAN+rVV10", "program": "dft", "energy_above_hull_meV_per_atom": 0, "magnetic_order": "none"}, "notes_on_the_results": {"notes": ["The field's k-mesh was a little too coarse. So HSE06's response is corrected by two thirds of the change that r²SCAN shows from that mesh to a converged one, since HSE06's electronic permittivity changed by about that share in our tests. Uncorrected, the mean electronic permittivity is 4.48."]}, "run_times": {"this_property": ["HSE06 single point (16 atoms, 16 k-points): 20 s on 16 vCPUs (AMD EPYC).", "HSE06 DFPT permittivity and Born charges with their ground state (16 atoms, 16 k-points): 9.3 min on 32 vCPUs (AMD EPYC).", "r²SCAN DFPT permittivity and Born charges with their ground state (16 atoms, 16 k-points): 64 s on 16 vCPUs (AMD EPYC).", "r²SCAN DFPT permittivity and Born charges with their ground state (16 atoms, 32 k-points, further k-points of its own for the field's response): 12 s on 16 vCPUs (AMD EPYC).", "Together these used 5.4 vCPU-hours."]}}